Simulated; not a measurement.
{"formula": "Ba3EuNb2O9", "space_group": "P-3m1", "property": "relaxed structure and formation energy", "method": {"name": "r²SCAN", "program": "dft", "known_error": "On oxides and halides in our tests, it missed measured formation enthalpies by 0.07 eV per atom and volumes by 1% on average. Its competing phases and elements may have used any of our builds. Put on one zero, their energies agreed within 0.13 meV per atom in nine of ten, but about one magnetic run in fifty ended in another state."}, "notes": ["A learned potential took the relaxation's first steps, and DFT finished it. No distortion of lower symmetry was looked for, except any that an order of spins or orbitals brings, so the crystal may be unstable against one.", "The hull is built from a list of measured and predicted phases of these elements, in the same method. Most of those were relaxed by a learned potential and then loosely by DFT, which in a few left the potential's cell as it was.", "In our tests the cohesive energies of 22 transition metals missed by 0.4 eV per atom on average, and a compound carries its elements' errors in proportion.", "The states at the Fermi level are averaged over about 0.1 eV.", "A label such as Ba1 counts that element's sites, in the structure's order.", "The formation energy is relative to bcc Ba, distorted bcc Eu (antiferromagnetic in r²SCAN), bcc Nb and O₂ molecules.", "Our list of phases has no other structure of this formula, so none was compared.", "r²SCAN can make the volume of a compound of divalent Eu 5% too small. It also binds trivalent Eu too weakly, by about 0.6 eV for each Eu atom beyond its usual error, in our test against measurement.", "r²SCAN can choose the wrong magnetic order in a metal."], "caution": "Some of these results are doubtful; see the notes after them.", "structure": {"cell": {"a": 5.964, "c": 7.442}, "sites": [["Ba", "1a", 0, 0, 0], ["Ba", "2d", "1/3", "2/3", 0.3167], ["Eu", "1b", 0, 0, 0.5], ["Nb", "2d", "1/3", "2/3", 0.8348], ["O", "3e", 0.5, 0, 0], ["O", "6i", 0.1777, 0.8223, 0.6926]], "relaxed_in": "r²SCAN", "before_relaxation": {"source": "a guess, made by putting other elements into another crystal's structure, and relaxing or resizing it with learned potentials", "space_group": "P-3m1", "cell": {"a": 5.983, "c": 7.432}, "sites": [["Ba", "1a", 0, 0, 0], ["Ba", "2d", "1/3", "2/3", 0.3203], ["Eu", "1b", 0, 0, 0.5], ["Nb", "2d", "1/3", "2/3", 0.8353], ["O", "3e", 0.5, 0, 0], ["O", "6i", 0.1764, 0.8236, 0.6896]]}}, "values": {"formation_energy_eV_per_atom": -3.195, "energy_above_hull_meV_per_atom": 0, "cohesive_energy_eV_per_atom": 6.31, "band_gap_eV": 0.0, "states_at_fermi_level_per_eV_per_atom": 0.28, "unenhanced_sommerfeld_coefficient_mJ_per_K2_per_mol_of_atoms": 0.65, "density_g_per_cm3": 6.47, "volume_Å3_per_atom": 15.28, "magnetic_order": "ferromagnetic", "kind_of_order_is_decided_in_this_method": true, "net_moment_μB_per_formula_unit": 7.0, "dimensions_of_bonding": 3, "is_polar": false, "nearest_neighbours_Å": {"Nb–O": 1.92, "Eu–O": 2.33, "Ba–O": 2.92}, "neighbours": {"Ba1": "12 O (6 at 2.93 and 6 at 2.98 Å) [BaO₁₂ cuboctahedron]", "Ba2": "12 O (3 at 2.92, 6 at 2.99 and 3 at 3.23 Å) [BaO₁₂ cuboctahedron]", "Eu": "6 O at 2.33 Å [EuO₆ octahedron, angles 86 to 94°]", "Nb": "6 O (3 at 1.92 and 3 at 2.12 Å) [NbO₆ octahedron]", "O1": "2 Nb at 2.12 Å (180° apart) and 4 Ba (2 at 2.92 and 2 at 2.98 Å)", "O2": "1 Nb at 1.92 Å, 1 Eu at 2.33 Å and 4 Ba (1 at 2.93, 2 at 2.99 and 1 at 3.23 Å)"}, "shortest_distances_of_other_pairs_Å": {"Ba–Nb": 3.59, "Ba–Eu": 3.7}, "lowest_mixture_of_other_formulas": [{"formula": "Ba4Nb2O9", "space_group": "P6_3/m", "share_of_atoms": 0.389, "formation_energy_eV_per_atom": -3.145, "structure_is_from": "the Materials Project"}, {"formula": "Ba7Nb6O21", "space_group": "R-3m", "share_of_atoms": 0.378, "formation_energy_eV_per_atom": -3.184, "structure_is_by_analogy": true}, {"formula": "Eu6O7", "space_group": "C2/m", "share_of_atoms": 0.144, "formation_energy_eV_per_atom": -3.15, "structure_is_from": "our own calculations"}, {"formula": "Ba5Nb4O15", "space_group": "P-3m1", "share_of_atoms": 0.089, "formation_energy_eV_per_atom": -3.21, "structure_is_from": "the Materials Project"}], "energy_above_that_mixture_meV_per_atom": -28}, "notes_on_the_results": {"notes": ["Through its 12 O, Ba1 shares faces with 6 Ba, 2 Eu and 6 Nb, and corners with 12 Ba. Through its 12 O, Ba2 shares faces with 6 Ba, 3 Eu and 5 Nb, and corners with 12 Ba. Through its 6 O, Eu shares faces with 8 Ba, and corners with 6 Nb. Through its 6 O, Nb shares faces with 8 Ba, and corners with 3 Eu and 3 Nb (Nb–O–Nb 180°).", "The relaxed crystal is itself among the listed phases, one built by analogy with a form of Ba₃CaNb₂O₉.", "Its Eu has a moment of about 6 μB, which marks it as trivalent, or nearly so. The real trivalent ion has no moment in its ground state, since its orbital moment, which is left out here, cancels its spin. r²SCAN also puts its one empty majority-spin 4f level at or just above the Fermi level, which closes any real gap or makes it far too narrow.", "It has no gap, as the valence and conduction bands overlap, by at least 0.11 eV. r²SCAN puts europium's filled 4f states too high, which often closes a gap, and then makes its magnetic order unreliable. In that functional the crystal's electrons nearly fill whole bands, so the real one may well be a semiconductor."]}, "run_times": {"relaxation_and_ground_state": ["The learned potential PET-OMat, first guess at the structure, which DFT may not use (15 atoms): 8 s on 4 vCPUs (AMD EPYC).", "r²SCAN single point, 10 runs (15 atoms, spin-polarised): from 12 s (36 k-points) to 37 s (72 k-points, light settings) on 4 vCPUs (AMD EPYC), summing to 3.7 min.", "r²SCAN single point, 12 runs (spin-polarised): from 6 s (15 atoms, 192 k-points, light settings) to 2.2 min (60 atoms, 144 k-points) on 16 vCPUs (AMD EPYC), summing to 6.2 min.", "r²SCAN relaxation (15 atoms, 240 k-points, spin-polarised, 6 steps): 19 s on 16 vCPUs (AMD EPYC).", "r²SCAN single point with band energies, 2 runs (15 atoms, 576 k-points, spin-polarised): 19 s (bands at 19 k-points) and 28 s (bands at 117 k-points) on 16 vCPUs (AMD EPYC).", "Together these used 2.2 vCPU-hours."]}}